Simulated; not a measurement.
{"material": "amorphous Al₀.₉Ta₀.₁O₁.₆ on GaN", "family": "amorphous insulators on GaN and silicon carbide", "design": {"channel": "GaN", "host": "Al", "guest": "Ta", "share": 0.1, "nitrogen": 0}, "what": "one cell of amorphous Al₀.₉Ta₀.₁O₁.₆", "formula": "Al41Ta5O74", "method": "Quenched from the melt with the learned potential PET-MAD, which also gave the vibrations, and relaxed with its cell in r²SCAN (our DFT code). The gap with vibrations is from one snapshot, so its difference from the gap at rest is noisy. A gap is at Γ. It passes over one filled level for every 20 anions, and up to as many empty ones that are spread over fewer than ten atoms. The number of empty levels that are passed over is 3 in r²SCAN, 2 in HSE06, and in dielectric-dependent PBE0 2 at rest and 4 in the snapshot. So those four gaps may not all end on the same level. With 2 empty levels passed over in each, and the same filled ones, the gaps would be 4.51, 5.67, 7.27 and 6.77 eV. Our DFT code is version 0.2.0, and VASP is version 6.6.1, in our patched build r10. PET-MAD gives forces in two ways, as the gradient of its energy and by a quicker direct prediction, which needn't agree with it. This cell was quenched with the gradient, and the glasses in the method's own check against measurements with the direct forces. The optical permittivity is from r²SCAN in VASP.", "check_against_measurements": {"summary": "Barriers for holes were compared with 18 photoemission values from three groups, mostly of simple oxides on GaN. A change of insulator within one group's values was 0.63 eV off, against 1.03 eV for predicting no change, but among the metal oxides alone it was hardly better than predicting no change. Barriers for electrons failed the same check (1.6 eV off, no better than no change), and oxynitrides, the interface's own dipole and the other properties are unchecked.", "properties": {"barrier for holes": {"bar": "missed, with an error in a change of 0.63 eV, where 0.5 was allowed and predicting no change gives 1.03", "least_change_taken_as_resolved": "0.65 eV"}}, "failed": {"barrier for electrons": "an error in a change of 1.63 eV, against a bar of 0.50 and 1.60 for predicting no change"}}, "known_limit": "Against 12 measured cases on GaN and SiC, ten of this method's conduction edges were within about 0.8 eV, as often high as low. MgO's was about 3 eV too low, and that of an oxide of Al and Ti 1.5 eV too high. So a change in the barrier for electrons between insulators was no better than predicting none.", "caveats": ["By our own rule, a cell is partly crystallised if its cations' strongest Bragg peak is over half a perfect crystal's. Glassy ones have 0.15 to 0.4 of it, and some lie between.", "The hybrid's gaps of these glasses can miss those of real films by about 2 eV either way. Silica's is 9.9 eV against a measured 8.9 (Afanas'ev and Stesmans, 2000), and MgO's barriers on GaN are 2.3 eV for holes and 0.1 for electrons, against a measured 1.2 and 2.8 (Supardan and colleagues, 2019)."], "quench_ps": 13.8, "partly_crystallised": false, "density_g_cm3": 3.9, "optical_permittivity_zz": 2.992, "gap_ev": {"r2scan": 4.521, "hse06": 5.666, "dielectric_dependent_pbe0": 7.265, "dielectric_dependent_pbe0_with_vibrations": 6.97}, "cations": {"Al": {"anions_around": 4.585, "median_bond_angstrom": 1.817}, "Ta": {"anions_around": 6.4, "median_bond_angstrom": 1.997}}, "largest_force_left_ev_angstrom": 0.02, "structure_from_learned_potential": {"lattice_angstrom": [[11.123, 0.0, 0.0], [0.0, 11.123, 0.0], [0.0, 0.0, 11.123]], "sites_fractional": [["O", 0.8398, 0.0334, 0.1932], ["Al", 0.0302, 0.4631, 0.627], ["Al", 0.182, 0.4135, 0.0998], ["Al", 0.4767, 0.9556, 0.1362], ["Ta", 0.674, 0.5606, 0.9833], ["O", 0.2482, 0.8101, 0.3156], ["O", 0.2144, 0.2744, 0.7451], ["O", 0.3396, 0.0507, 0.7761], ["O", 0.4116, 0.7877, 0.1416], ["Al", 0.4585, 0.5744, 0.8013], ["O", 0.9269, 0.8226, 0.5316], ["Al", 0.864, 0.6768, 0.1268], ["O", 0.5526, 0.2951, 0.1529], ["O", 0.8477, 0.6336, 0.9785], ["Al", 0.5885, 0.0012, 0.4242], ["Al", 0.6015, 0.0021, 0.9347], ["O", 0.8453, 0.2434, 0.0221], ["Al", 0.0042, 0.1893, 0.998], ["O", 0.3485, 0.0204, 0.5672], ["Al", 0.678, 0.2206, 0.0779], ["O", 0.8177, 0.9651, 0.7258], ["O", 0.3442, 0.4754, 0.0983], ["O", 0.9641, 0.0318, 0.9907], ["O", 0.8518, 0.6751, 0.7286], ["O", 0.1741, 0.8799, 0.5329], ["O", 0.5992, 0.0761, 0.0764], ["Al", 0.7935, 0.1113, 0.3231], ["O", 0.4232, 0.3249, 0.34], ["Al", 0.5274, 0.3097, 0.8537], ["O", 0.5444, 0.469, 0.887], ["O", 0.7778, 0.2191, 0.7174], ["O", 0.4602, 0.9958, 0.3038], ["Al", 0.2824, 0.5713, 0.5602], ["O", 0.5475, 0.6167, 0.6758], ["O", 0.0336, 0.3383, 0.0878], ["O", 0.657, 0.2588, 0.9219], ["O", 0.973, 0.2358, 0.846], ["O", 0.402, 0.2743, 0.9511], ["Al", 0.3716, 0.6311, 0.0637], ["Al", 0.1953, 0.6355, 0.2871], ["O", 0.2934, 0.3987, 0.5367], ["O", 0.1928, 0.4195, 0.9371], ["Ta", 0.8767, 0.3708, 0.1582], ["Al", 0.1634, 0.5266, 0.8145], ["Al", 0.058, 0.8293, 0.4297], ["O", 0.7364, 0.9403, 0.3983], ["Al", 0.4754, 0.0248, 0.685], ["Al", 0.3941, 0.8336, 0.8577], ["Al", 0.5912, 0.2976, 0.3116], ["O", 0.2806, 0.5582, 0.3989], ["O", 0.9739, 0.4842, 0.4883], ["O", 0.1171, 0.8644, 0.064], ["O", 0.1493, 0.5648, 0.6464], ["Al", 0.7551, 0.9256, 0.1191], ["O", 0.4727, 0.2832, 0.711], ["O", 0.5897, 0.0644, 0.7955], ["Al", 0.2225, 0.1222, 0.1187], ["Al", 0.8985, 0.8263, 0.6882], ["O", 0.9326, 0.5541, 0.1947], ["O", 0.2306, 0.8505, 0.8234], ["O", 0.6393, 0.1498, 0.3687], ["O", 0.7883, 0.4607, 0.8556], ["Al", 0.9133, 0.5745, 0.8471], ["Al", 0.2515, 0.2738, 0.8988], ["O", 0.5304, 0.6093, 0.0746], ["Al", 0.7096, 0.0854, 0.689], ["Al", 0.4124, 0.3339, 0.102], ["O", 0.058, 0.6814, 0.3612], ["O", 0.0277, 0.9386, 0.319], ["O", 0.5546, 0.6748, 0.3361], ["O", 0.0928, 0.0642, 0.6911], ["Ta", 0.2687, 0.3782, 0.3623], ["O", 0.6178, 0.8711, 0.1663], ["Al", 0.8801, 0.9658, 0.8781], ["O", 0.3124, 0.9934, 0.1257], ["Al", 0.1037, 0.8007, 0.915], ["Al", 0.9847, 0.3091, 0.4422], ["O", 0.9845, 0.8558, 0.8224], ["Ta", 0.2243, 0.9662, 0.6846], ["O", 0.7134, 0.6493, 0.1669], ["O", 0.7454, 0.9363, 0.9568], ["O", 0.1693, 0.165, 0.9736], ["Al", 0.9413, 0.5651, 0.3583], ["O", 0.1634, 0.4724, 0.2474], ["Al", 0.3388, 0.3467, 0.6758], ["Al", 0.5605, 0.7258, 0.1891], ["O", 0.8056, 0.6547, 0.3901], ["Al", 0.5008, 0.7592, 0.5896], ["O", 0.33, 0.4923, 0.7509], ["Al", 0.2537, 0.8366, 0.1514], ["O", 0.3802, 0.6771, 0.902], ["O", 0.0219, 0.3035, 0.5987], ["O", 0.2279, 0.6713, 0.133], ["O", 0.8866, 0.8291, 0.1316], ["Al", 0.0766, 0.0978, 0.3397], ["O", 0.2307, 0.0587, 0.3636], ["O", 0.7385, 0.4376, 0.0884], ["Al", 0.0632, 0.217, 0.7208], ["O", 0.47, 0.8597, 0.72], ["O", 0.6587, 0.4312, 0.353], ["O", 0.4735, 0.9173, 0.9646], ["O", 0.355, 0.7025, 0.5819], ["Al", 0.7775, 0.8004, 0.4624], ["O", 0.009, 0.4666, 0.7805], ["O", 0.7632, 0.2473, 0.2219], ["Al", 0.8085, 0.2948, 0.8535], ["O", 0.648, 0.686, 0.8686], ["O", 0.6817, 0.7725, 0.5891], ["Al", 0.9905, 0.9588, 0.1484], ["O", 0.4909, 0.8715, 0.474], ["O", 0.2715, 0.2728, 0.1603], ["O", 0.5975, 0.0511, 0.5797], ["Al", 0.6905, 0.675, 0.7165], ["O", 0.914, 0.3823, 0.3212], ["Ta", 0.3323, 0.934, 0.4092], ["Al", 0.675, 0.5798, 0.3253], ["O", 0.1348, 0.2693, 0.3851], ["O", 0.0829, 0.6459, 0.8893], ["O", 0.9331, 0.1567, 0.3997], ["O", 0.0756, 0.1052, 0.1772]]}, "structure_after_r2scan": {"lattice_angstrom": [[11.285, -0.173, 0.039], [-0.173, 10.719, -0.085], [0.039, -0.085, 11.251]], "sites_fractional": [["O", 0.8434, 0.0223, 0.2047], ["Al", 0.0247, 0.4471, 0.6359], ["Al", 0.1909, 0.4089, 0.1003], ["Al", 0.4839, 0.9593, 0.1303], ["Ta", 0.6646, 0.5543, 0.9802], ["O", 0.2585, 0.8075, 0.3104], ["O", 0.2168, 0.2551, 0.7553], ["O", 0.3378, 0.0402, 0.7903], ["O", 0.4174, 0.7892, 0.1375], ["Al", 0.4716, 0.5753, 0.8009], ["O", 0.9231, 0.8292, 0.5377], ["Al", 0.8571, 0.6763, 0.1237], ["O", 0.5427, 0.3105, 0.1663], ["O", 0.8242, 0.6402, 0.9765], ["Al", 0.59, 0.0076, 0.4291], ["Al", 0.6071, 0.0229, 0.9365], ["O", 0.8968, 0.3088, 0.9716], ["Al", 0.0234, 0.2034, 0.9802], ["O", 0.3508, 0.0158, 0.5719], ["Al", 0.6631, 0.2445, 0.0889], ["O", 0.8164, 0.9892, 0.7225], ["O", 0.3463, 0.4673, 0.0756], ["O", 0.9628, 0.0503, 0.0132], ["O", 0.8389, 0.6974, 0.7319], ["O", 0.1711, 0.8521, 0.5222], ["O", 0.5892, 0.0916, 0.0807], ["Al", 0.7938, 0.1034, 0.3271], ["O", 0.4208, 0.319, 0.3667], ["Al", 0.5373, 0.2788, 0.8455], ["O", 0.5369, 0.4489, 0.8809], ["O", 0.7686, 0.247, 0.7148], ["O", 0.467, 0.0015, 0.3045], ["Al", 0.2825, 0.5712, 0.5928], ["O", 0.5423, 0.6262, 0.6642], ["O", 0.0493, 0.3151, 0.1137], ["O", 0.6689, 0.2591, 0.9312], ["O", 0.9842, 0.1585, 0.8245], ["O", 0.4139, 0.241, 0.9475], ["Al", 0.3717, 0.6298, 0.0559], ["Al", 0.204, 0.6351, 0.2975], ["O", 0.2683, 0.3758, 0.5453], ["O", 0.1611, 0.4365, 0.9493], ["Ta", 0.8905, 0.3741, 0.1455], ["Al", 0.1163, 0.5258, 0.8376], ["Al", 0.046, 0.8204, 0.4325], ["O", 0.7354, 0.949, 0.4049], ["Al", 0.4691, 0.0568, 0.6883], ["Al", 0.3949, 0.8415, 0.8597], ["Al", 0.5735, 0.3032, 0.3257], ["O", 0.2743, 0.5602, 0.4275], ["O", 0.9697, 0.478, 0.4993], ["O", 0.1225, 0.8684, 0.0641], ["O", 0.1469, 0.5469, 0.6777], ["Al", 0.766, 0.9307, 0.1035], ["O", 0.4547, 0.2463, 0.7099], ["O", 0.5863, 0.0926, 0.7994], ["Al", 0.2248, 0.1187, 0.1231], ["Al", 0.8951, 0.8503, 0.6931], ["O", 0.9325, 0.5561, 0.1861], ["O", 0.2287, 0.8384, 0.8275], ["O", 0.6454, 0.1591, 0.3626], ["O", 0.7598, 0.4828, 0.8362], ["Al", 0.8909, 0.5928, 0.8411], ["Al", 0.2901, 0.1712, 0.8687], ["O", 0.5285, 0.6058, 0.0719], ["Al", 0.7084, 0.1013, 0.6872], ["Al", 0.4116, 0.3249, 0.0882], ["O", 0.0591, 0.6708, 0.3618], ["O", 0.024, 0.93, 0.3251], ["O", 0.553, 0.6751, 0.331], ["O", 0.1204, 0.0284, 0.6682], ["Ta", 0.2669, 0.3736, 0.3757], ["O", 0.6267, 0.8741, 0.1512], ["Al", 0.8973, 0.0167, 0.872], ["O", 0.3213, 0.9948, 0.1289], ["Al", 0.0919, 0.8163, 0.9152], ["Al", 0.9812, 0.3082, 0.4426], ["O", 0.9826, 0.8839, 0.8239], ["Ta", 0.2414, 0.9157, 0.6656], ["O", 0.712, 0.6453, 0.1728], ["O", 0.7538, 0.9726, 0.9494], ["O", 0.1802, 0.1544, 0.9762], ["Al", 0.9381, 0.555, 0.3607], ["O", 0.1856, 0.4711, 0.2523], ["Al", 0.3327, 0.3361, 0.6776], ["Al", 0.5632, 0.7262, 0.1855], ["O", 0.808, 0.6574, 0.3912], ["Al", 0.4953, 0.7717, 0.5969], ["O", 0.3604, 0.4925, 0.7167], ["Al", 0.2575, 0.8348, 0.1469], ["O", 0.384, 0.6769, 0.899], ["O", 0.0262, 0.2847, 0.6006], ["O", 0.2332, 0.6659, 0.1354], ["O", 0.8921, 0.83, 0.112], ["Al", 0.0776, 0.0943, 0.3488], ["O", 0.2308, 0.059, 0.3811], ["O", 0.7367, 0.4278, 0.0773], ["Al", 0.0793, 0.1809, 0.7045], ["O", 0.4692, 0.877, 0.7224], ["O", 0.6635, 0.4302, 0.3573], ["O", 0.4821, 0.9257, 0.962], ["O", 0.3356, 0.7287, 0.6102], ["Al", 0.7775, 0.8066, 0.4679], ["O", 0.9716, 0.461, 0.782], ["O", 0.7852, 0.2392, 0.1898], ["Al", 0.7997, 0.3242, 0.8474], ["O", 0.6234, 0.6785, 0.8608], ["O", 0.679, 0.7872, 0.59], ["Al", 0.9928, 0.9628, 0.1524], ["O", 0.4903, 0.8724, 0.4736], ["O", 0.2823, 0.2682, 0.1654], ["O", 0.5945, 0.0673, 0.5817], ["Al", 0.6824, 0.6855, 0.7134], ["O", 0.9208, 0.3864, 0.317], ["Ta", 0.339, 0.9373, 0.4015], ["Al", 0.675, 0.5837, 0.3254], ["O", 0.1266, 0.2662, 0.3832], ["O", 0.0429, 0.6597, 0.8872], ["O", 0.9286, 0.1524, 0.4031], ["O", 0.0918, 0.0928, 0.1936]]}, "run_times": ["r²SCAN and HSE06 on the channel's crystal in our DFT code (4 atoms): 11 s on 16 vCPUs (Intel Xeon).", "melt and quench of the insulator on the channel with PET-MAD, 10 runs (302 atoms): 1,329 to 1,986 s each on 16 vCPUs (AMD EPYC).", "r²SCAN relaxation of the stack in our DFT code, 10 runs (392 atoms): 284 to 686 s each on 16 vCPUs (AMD EPYC, Intel Xeon).", "melt, quench and vibrations of the glass with PET-MAD, on its energy's gradient, 6 runs (120 atoms): 2,343 to 4,882 s each on 4 vCPUs (AMD EPYC, Intel Xeon).", "r²SCAN relaxation of the glass in our DFT code, 6 runs (120 atoms): 90 to 386 s each on 16 vCPUs (AMD EPYC, Intel Xeon).", "levels of the glass in our DFT code, once with HSE06 and twice with dielectric-dependent PBE0, 6 runs (120 atoms): 142 to 368 s each on 16 vCPUs (AMD EPYC)."]}